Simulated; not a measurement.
{"formula": "NaIn2PaTe4", "space_group": "P2/m", "property": "magnetic ground state among collinear orders", "method": {"name": "r²SCAN+rVV10", "program": "dft", "known_error": "On compounds of Ce, Yb and the actinides in our tests, it told rightly whether a magnet has a net moment or is an antiferromagnet in 29 of 41, and gave moments to 30 of 43 that have no magnetic order. Its competing phases and elements may have used any of our builds. Put on one zero, their energies agreed within 0.13 meV per atom in nine of ten, but about one magnetic run in fifty ended in another state."}, "notes": ["The moments are spins alone, and a site's is that within a sphere whose radius is about 0.4 of its atom's shortest bond.", "A label such as In2 counts that element's sites, in the structure's order.", "The values with spin–orbit coupling rest on a further run, with no atom moved and the spins started along c. All the others leave it out.", "Few compounds of Pa have been made, so a missing competing phase is likelier than usual.", "A partly filled 5f shell has several states in r²SCAN, and a calculation can end in one that is up to 0.1 eV per atom above the lowest, with another gap and another ranking of the magnetic orders. In our tests, r²SCAN's volumes for metals with moments on uranium, plutonium or americium ran from 6% too small to 15% too large.", "DFT can miss strong correlation in the 5f bands of protactinium, so the real states at the Fermi level may be quite different.", "r²SCAN+rVV10 can give a metal moments that are too large, or that the real one lacks, and can choose the wrong order."], "caution": "Some of these results are doubtful; see the notes after them.", "structure": {"cell": {"a": 7.823, "b": 4.311, "c": 8.078, "beta": 107}, "sites": [["Na", "1a", 0, 0, 0], ["In", "1f", 0, 0.5, 0.5], ["In", "1g", 0.5, 0, 0.5], ["Pa", "1e", 0.5, 0.5, 0], ["Te", "2m", 0.2689, 0, 0.7658], ["Te", "2n", 0.2721, 0.5, 0.2465]], "relaxed_in": "r²SCAN+rVV10", "starting_structure": "a calculated one from the Alexandria database"}, "values": {"magnetic_order": "antiferromagnetic", "kind_of_order_is_decided_in_this_method": false, "net_moment_μB_per_formula_unit": 0.0, "site_moments_μB": {"In2": [0.05, -0.05], "Pa": [0.81, -0.81]}, "with_spin_orbit": {"sizes_of_spin_moments_μB": {"Pa": 0.7}}, "without_it_on_the_same_k_points": {"sizes_of_spin_moments_μB": {"Pa": 0.81}}, "list_of_orders": [{"order": "the ground state's order (spins opposed in none of the Pa–Pa pairs at 4.31 Å, all at 7.82 Å and none at 8.08 Å)", "energy_meV_per_magnetic_atom": -1.8}, {"order": "parallel spins", "energy_meV_per_magnetic_atom": 0}, {"order": "spins opposed in none of the Pa–Pa pairs at 4.31 Å, all at 7.82 Å and all at 8.08 Å", "energy_meV_per_magnetic_atom": 5.9}, {"order": "spins opposed in none of the Pa–Pa pairs at 4.31 Å, none at 7.82 Å and all at 8.08 Å", "energy_meV_per_magnetic_atom": 7.1}, {"order": "spins opposed in all of the Pa–Pa pairs at 4.31 Å, all at 7.82 Å and none at 8.08 Å", "energy_meV_per_magnetic_atom": 71}]}, "ground_state": {"method": "r²SCAN+rVV10", "program": "dft", "energy_above_hull_meV_per_atom": 90}, "notes_on_the_results": {"notes": ["By their coarse meshes of k-points, the list's energies can be several meV off.", "The moments on protactinium are the spins alone, without the orbital moment, which opposes the spin and is usually as large or larger. The real moments on protactinium, and their order, may be quite different, and in many such metals they vanish.", "The magnetic order is undecided, since the lowest states are too close to rank with confidence. One of them has a net moment of 1.0 μB per formula unit, and the values are for another. Spins are parallel out to 4.31 Å, and opposed in all of the Pa–Pa pairs at 7.82 Å and in none at 8.08 Å. The spins form alternating (100) layers, 7.5 Å apart.", "This is the lowest state found from ten collinear starts. The list's distances and energies, per Pa, are from rougher runs with fewer k-points, on the structure relaxed from parallel spins. With the two compared states relaxed and with the full k-points, this state lies 3.1 meV per Pa below parallel spins. The list leaves out further states, from +37 up."]}}